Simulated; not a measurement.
{"formula": "ZnInGaO4", "space_group": "Cmcm", "property": "core-level binding energy in X-ray photoemission", "of": {"line": "In 3d5/2"}, "method": {"name": "HSE06 without the valence electrons' spin–orbit coupling, with a core electron taken out of one atom in a supercell of 56 atoms, and the valence electrons relaxed (ΔSCF)", "program": "dft", "known_error": "In our tests without moments, this calculation in HSE06 put 15 measured lines of elements past Ti too low by 0.4 to 2.8 eV, so only differences between one element's crystals should be set against measurements."}, "notes": ["The hole leaves the supercell charged. The DFT code adds 0.57 eV for its periodic images, with the electrons' permittivity of 4.0 to 4.2 that it gives in r²SCAN.", "Counted from the valence band's top, an energy tells as much of that top as of the atom's charge, and a spectrum that is counted from the Fermi level would lie higher.", "The energies are the calculation's own, with no measured line to set their scale. In the supercell, the DFT code's search for a lower state of the electrons was off. Satellites, vibrations and surfaces are left out.", "The remaining notes are on the crystal's structure and ground state.", "The gap of an oxide of Zn, Cd, In or tetravalent Sn in r²SCAN is often half the real one."], "caution": "The crystal's structure or ground state is in some doubt; see the notes after the results.", "structure": {"cell": {"a": 5.797, "b": 8.96, "c": 6.419}, "sites": [["Zn", "4c", 0, 0.3383, 0.25], ["In", "4a", 0, 0, 0], ["Ga", "4c", 0, 0.6536, 0.25], ["O", "8f", 0, 0.2367, 0.5119], ["O", "8g", 0.2389, 0.5086, 0.25]], "relaxed_in": "r²SCAN", "starting_structure": "a calculated one from the Alexandria database"}, "values": {"binding_energy_from_the_valence_band_top_eV": 439.61, "counted_from": "the valence band's top"}, "ground_state": {"method": "r²SCAN", "program": "dft", "energy_above_hull_meV_per_atom": 62, "magnetic_order": "none"}, "notes_on_the_results": {"notes": ["The same calculation in plain r²SCAN gives 442.78 eV. Part of that difference is the core's own, and alike in all of the element's crystals.", "The remaining notes are on the crystal's structure and ground state.", "Another structure of this formula, one from the Materials Project in space group R3m, lies 40 meV per atom below the crystal."]}, "run_times": {"this_property": ["HSE06 single point (14 atoms, 64 k-points): 19 s on 16 vCPUs (AMD EPYC).", "r²SCAN DFPT permittivity and Born charges with their ground state (14 atoms, 128 k-points, further k-points of its own for the field's response): 38 s on 16 vCPUs (AMD EPYC).", "pydefect, image-charge correction: 2 s on 4 vCPUs (AMD EPYC).", "HSE06 ΔSCF core-level binding energy from a ground state and a spin-polarised core-hole run (56 atoms, 16 k-points): 14 min on 32 vCPUs (AMD EPYC).", "r²SCAN single point (14 atoms, 64 k-points): 7 s on 4 vCPUs (AMD EPYC).", "r²SCAN ΔSCF core-level binding energy from a ground state and a spin-polarised core-hole run (56 atoms, 16 k-points): 66 s on 16 vCPUs (AMD EPYC).", "Together these used 7.8 vCPU-hours."]}}